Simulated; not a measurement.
{"formula": "TiTe2", "space_group": "P-3m1", "property": "lattice thermal conductivity", "of": {"temperature_K": 600}, "method": {"name": "the phonons' Boltzmann equation with three-phonon, four-phonon and isotope scattering but none by electrons, and wave-like tunnelling between branches, on forces from r²SCAN+rVV10", "program": "The DFT code, phono3py 4.13 and FourPhonon 1.3, with our own scripts for the force constants", "known_error": "In our test on six metals, against the lattice's part in published calculations that have the electrons' scattering, three came within 15% and three were about 2 to 4 times too high, and four carbides and nitrides that we checked for their high values were 4 to 9 times too high."}, "notes": ["The conductivity is a mean over directions, for the perfect lattice as it is at 0 K, whether or not that survives to this temperature.", "The force constants were fitted to the forces in 96 randomly displaced supercells, without the long-range forces of Born charges, which need a gap.", "Across weak bonds the value is the least sure: in three layered crystals, other random supercells moved it by 11 to 24%, and the ratio of the best direction to the worst by up to 37%.", "The strongest bonds set the cubic forces' share, which says little of a loosely held atom.", "The carriers' medians are weighted by the heat that each mode carries, and that of the free path needn't be the product of the other two. These medians follow whichever modes still carry the heat, so more scattering can raise them.", "The carriers' speed along a direction is only its part that way, and the figures that name no direction are of the mean.", "Branches are counted from the lowest at each wavevector.", "The phonons' mesh has 5,733 wavevectors, and a listed mode's share of the heat is that of all its equivalent wavevectors together. The modes nearest Γ also stand for the longer waves that the mesh misses, so their shares, and those of the lowest frequencies, depend on the mesh.", "Tunnelling between branches is in the conductivity, and is left out of the shares of the heat and of the medians. Tunnelling isn't calculated again for any figure in grains, with one isotope or without four-phonon scattering.", "The grains' walls are taken to scatter every phonon.", "The heat capacity and the diffusivity too are the vibrations' alone.", "The supercells' electrons are smeared by 0.2 eV, which weakens any anomaly that comes from the Fermi surface.", "Wavevectors q are in the reciprocal axes of the conventional cell.", "The values leave out spin–orbit coupling."], "caution": "Some of these results are doubtful; see the notes after them.", "structure": {"cell": {"a": 3.78, "c": 6.622}, "sites": [["Ti", "1a", 0, 0, 0], ["Te", "2d", "1/3", "2/3", 0.2564]], "relaxed_in": "r²SCAN+rVV10", "starting_structure": "a measured one from the Crystallography Open Database"}, "values": {"conductivity_W_per_m_K": 4.0, "conductivity_by_axis_W_per_m_K": {"a": 5.6, "b": 5.6, "c": 0.9}, "isotopically_pure_conductivity_W_per_m_K": 4.0, "conductivity_in_100_nm_grains_W_per_m_K": 3.1, "lattice_thermal_diffusivity_mm2_per_s": 2.7, "isochoric_heat_capacity_MJ_per_m3_K": 1.5, "heat_carriers": {"median_free_path_nm": 20, "median_speed_km_per_s": 1.9, "median_lifetime_ps": 8.6, "percent_of_heat_capacity_that_carries_half_the_heat": 4.8}, "heat_carriers_along_the_best_direction": {"median_speed_km_per_s": 1.7, "median_lifetime_ps": 8.3, "percent_of_heat_capacity_that_carries_half_the_heat": 3.3}, "heat_carriers_along_the_worst_direction": {"median_speed_km_per_s": 0.96, "median_lifetime_ps": 25, "percent_of_heat_capacity_that_carries_half_the_heat": 0.43}, "frequency_below_which_heat_is_carried_cm-1": {"50%": 52, "90%": 99}, "percent_of_heat_by_frequency_cm-1": {"0 to 20": 12, "20 to 40": 24, "40 to 60": 24, "60 to 80": 21, "80 to 100": 9, "100 to 120": 2, "120 to 140": 1, "140 to 160": 0, "160 to 180": 2, "over 180": 4}, "percent_of_heat_by_branch": {"1": 34, "2": 27, "3": 30, "4": 1, "5": 1, "6": 1, "7 to 9": 7}, "modes_that_carry_the_most_heat": [{"branch": 3, "at": "q = (1/21, 0, 0)", "equivalent_wavevectors": 6, "frequency_cm-1": 18, "speed_km_per_s": 3.7, "lifetime_ps": 51, "percent_of_heat": 2.0}, {"branch": 3, "at": "q = (1/21, 0, 1/13)", "equivalent_wavevectors": 6, "frequency_cm-1": 19, "speed_km_per_s": 3.3, "lifetime_ps": 67, "percent_of_heat": 1.7}, {"branch": 2, "at": "q = (1/21, 0, 0)", "equivalent_wavevectors": 6, "frequency_cm-1": 11, "speed_km_per_s": 2.3, "lifetime_ps": 80, "percent_of_heat": 1.2}, {"branch": 2, "at": "q = (0, 1/21, 1/13)", "equivalent_wavevectors": 6, "frequency_cm-1": 11, "speed_km_per_s": 2.0, "lifetime_ps": 110, "percent_of_heat": 1.1}, {"branch": 3, "at": "q = (1/21, 1/21, 1/13)", "equivalent_wavevectors": 12, "frequency_cm-1": 32, "speed_km_per_s": 3.4, "lifetime_ps": 21, "percent_of_heat": 0.9}, {"branch": 3, "at": "q = (0, 1/21, 1/13)", "equivalent_wavevectors": 6, "frequency_cm-1": 21, "speed_km_per_s": 3.5, "lifetime_ps": 33, "percent_of_heat": 0.9}, {"branch": 3, "at": "q = (1/21, 1/21, 2/13)", "equivalent_wavevectors": 12, "frequency_cm-1": 34, "speed_km_per_s": 3.1, "lifetime_ps": 18, "percent_of_heat": 0.6}, {"branch": 3, "at": "q = (1/21, 1/21, 0)", "equivalent_wavevectors": 6, "frequency_cm-1": 31, "speed_km_per_s": 3.5, "lifetime_ps": 22, "percent_of_heat": 0.6}], "heat_capacity_weighted_anharmonic_linewidth_percent_of_frequency": 3.9, "cubic_forces_at_classical_thermal_displacements_percent_of_harmonic": 26, "four_phonon_percent_of_heat_carrying_phonons_scattering": 8, "tunnelling_percent_of_conductivity": 2}, "ground_state": {"method": "r²SCAN+rVV10", "program": "dft", "energy_above_hull_meV_per_atom": 0, "magnetic_order": "none"}, "notes_on_the_results": {"notes": ["Its phonons live so long that scattering by electrons, which is left out, may well dominate. So the conductivity may be several times too high, and fall too fast with temperature.", "In r²SCAN+rVV10 the crystal has no gap, or one of under 0.1 eV. Heat that electrons carry, which is most of a good metal's, is left out, and so is their scattering of phonons. In our test, InAs, InSb and black phosphorus, whose calculated gaps are under 0.1 eV, came within 13% of their measured conductivities. Cu, TiC and θ-TaN came within 15% of the lattice's part in published calculations that have that scattering, but W was 4 times as high. Al was about 2 to 3.5 times as high as published even without it.", "The conductivity would be 10% higher without four-phonon scattering, and 10% lower in the relaxation-time approximation.", "Our own correction for the longest sound waves, which phono3py's mesh samples poorly, gives 4% of the conductivity.", "A separate calculation of its harmonic spectrum, by frozen waves, found no imaginary mode at its own wavevectors.", "The remaining notes are on the crystal's structure and ground state.", "Only estimates put some other structures of this formula higher, so one may still be lower. They rest on stored DFT results in the DFT code's r²SCAN, shifted by a fit to the scale of the DFT code's r²SCAN+rVV10. Only the shift depends on structures that a learned potential relaxed."]}, "run_times": {"this_property": ["Drawing of randomly displaced supercells: 1 s on 4 vCPUs (AMD EPYC).", "r²SCAN+rVV10 single point, 100 runs: from 15 s (18 atoms, 48 k-points) to 2.4 min (30 atoms, 72 k-points) on 16 vCPUs, summing to 60 min.", "phono3py and FourPhonon, phonon Boltzmann transport with three-phonon scattering and randomly sampled four-phonon processes, after a fit of force constants to given forces (3 atoms, 5,733 three-phonon q-points): 6.0 min on 16 vCPUs (Intel Xeon).", "Together these used 18 vCPU-hours."]}}